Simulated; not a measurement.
{"formula": "Sr4PbO6", "space_group": "R-3c", "property": "Bader charges", "method": {"name": "r²SCAN, with Bader's analysis of the density", "program": "our DFT code", "known_error": "In our tests on over 100 crystals, our DFT code's and VASP's mean charges of an element differed by 0.01 e in the median, and by about 0.3 e at most, in perchlorates, where our DFT code's match a calculation with all the electrons."}, "notes": ["Sites are numbered by element in the order of the structure's list, and are given only where an element's atoms differ by 0.05 e or more.", "A Bader charge is not an oxidation state: in a salt it's usually smaller, and in an alloy it also counts how the atoms share the space.", "Our own script averages the atoms' charges, and gives any maximum of the density on a bond between two like atoms of a non-metal or metalloid to those atoms.", "The values leave out spin–orbit coupling.", "The remaining notes are on the crystal's structure and ground state.", "The gap in r²SCAN is typically 20 to 30% too narrow, by our tests."], "values": {"mean_charges_e": {"Sr": 1.58, "Pb": 1.94, "O": -1.38}, "charges_of_unlike_sites_e": {"Sr1": 1.53, "Sr2": 1.6}, "mean_basin_volumes_Å3": {"Sr": 17.1, "Pb": 13.2, "O": 15.8}}, "structure": {"cell": {"a": 10.036, "c": 12.142}, "sites": [["Sr", "6a", 0, 0, 0.25], ["Sr", "18e", 0.3586, 0, 0.25], ["Pb", "6b", 0, 0, 0], ["O", "36f", 0.0304, 0.1912, 0.3944]], "relaxed_in": "r²SCAN", "starting_structure": "a calculated one from the Alexandria database"}, "ground_state": {"method": "r²SCAN", "program": "our DFT code", "energy_above_hull_meV_per_atom": 36, "magnetic_order": "none"}, "run_times": {"this_property": ["Our DFT code, r²SCAN single point with Bader charges (22 atoms, 108 k-points): 32 s on 4 vCPUs (Intel Xeon)."]}}